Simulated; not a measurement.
{"material": "amorphous SiO₂/largely crystalline HfO₂ with an oxide layer of 50% Gd and 50% Ge", "family": "dipole layers between amorphous silica and largely crystalline hafnia", "design": {"dopant": "Ge", "codopant": "Gd", "share": 50}, "added_cations_1e14_per_cm2": {"Gd": 3.63, "Ge": 3.63}, "method": "Learned potentials made this structure. NEP89 quenched the two films, and PET-MAD relaxed them, and then, with every mass set to 25 u, melted the middle of the stack at 5000 K, held it at 3200 K for 4.5 ps, cooled it to 1400 K in 9 ps and then to 100 K, and relaxed it. r²SCAN in VASP at 420 eV (PAW, Γ point, dipole correction) then relaxed it for up to 12 steps, towards 0.12 eV/Å. Atoms tagged 0 stayed where the potentials put them, and those tagged 2 moved as one body. A threshold shift is the vacuum step of a blank, which is the same stack with a layer of HfO₂, less this stack's. The learned potential is poor for open 4f shells, so it melted Y in place of Gd, and only the DFT relaxation tells the two apart. There Gd is trivalent, with its 4f electrons held in the core, so their levels are left out of the gap. Our DFT code has no PAW file of Eu, Gd or Yb with 4f in the core, so VASP calculated these cells. The undoped ones are our DFT code's.", "check_against_measurements": "This method missed its check: for six elements, differences between mean shifts were 0.32 V off, where 0.25 was allowed and predicting no change gives 0.44. That supports a large change's direction, and not its size. The other quantities are unchecked. Measured with Gd alone, in other stacks: about −0.35 V from a cap of unknown dose, though +0.11 V without the gate's silicon overlayer (Caraveo-Frescas et al., Applied Physics Letters, 2012). No measured shift was compared for Ge.", "limits": "There is no silicon channel, gate metal or fixed charge, and the layer was put at the interface by hand. The potentials have no explicit long-range electrostatics. PET-MAD's energies favour large dipoles more than r²SCAN's do, so it probably exaggerates differences between layers. The slab's free faces can set its gap. The melt's height is fixed by an assumed volume for each oxide, which the added thickness mostly repeats.", "note": "This is one small glass. Its step scatters from glass to glass by 0.6 to 1.2 V, depending on the layer, so only the mean of many is a prediction. A state's shares are of its weight inside VASP's PAW spheres, and another division would give other shares.", "zero_of_the_shifts": "The blank only adds HfO₂ to HfO₂, which should shift nothing, yet its vacuum step lies 0.26 ± 0.05 V from that of the stack with no layer, for an unknown cause. So the zero of these shifts is unsure by about that much, and those from the blank were mostly more negative than the measured ones.", "threshold_shift_of_all_cells_V": {"mean": -0.28, "standard_error": 0.069, "cells": 125, "mean_from_the_stack_with_no_layer": -0.024}, "r2SCAN": {"vacuum_step_hafnia_less_silica_eV": -2.201, "slab_gap_eV": 4.16, "highest_filled_state_shares": {"Si": 0.0, "O": 0.93, "Hf": 0.0, "Gd": 0.06, "Ge": 0.0}, "lowest_empty_state_shares": {"Si": 0.0, "O": 0.15, "Hf": 0.85, "Gd": 0.0, "Ge": 0.0}, "threshold_shift_V": 0.782, "largest_force_left_eV_per_angstrom": 0.607, "dopants": {"Gd": {"effective_coordination_number": 4.96, "oxygen_bond_angstrom": 2.282, "share_of_its_oxygens_on_Si": 0.35, "share_of_its_oxygens_on_Hf": 0.55}, "Ge": {"effective_coordination_number": 4.17, "oxygen_bond_angstrom": 1.784, "share_of_its_oxygens_on_Si": 0.4, "share_of_its_oxygens_on_Hf": 0.47}}, "Si_O_Si_bridges": 42, "oxygens_on_one_Si": 12, "O_O_bonds": 0}, "structure_from_the_learned_potentials": {"cell_angstrom": [10.5, 10.5, 29.0], "elements": "Si O O Si Si Si Si O O Si Si O Si O O O O O O Si O O Si O O O O Si O Si O Si O O O O O O Si O O O Si O Si O Si Si O Si O Si Si O O Si O O O O O O O Si O Si O O O O O O O O O Hf Hf Hf O O O Hf O Hf O Hf O Hf Hf Hf O O O Hf O O Hf Hf O O Hf Hf O O O Hf O O Hf O O Hf O O O O O Hf Hf O O Hf O O Hf O O Hf Hf O O O O O O O O O O O Hf O O O Gd O O Ge O O O Gd Ge O Ge O O O Ge Gd O O Gd O O O", "tags": "0001100000110101011101100110010111110111010011111000110111100100101010101212122222122221221121121121212111221112112121221122122221112112112111221111111111111111111111", "positions_angstrom": [[0.76, 0.581, 5.851], [4.452, 4.374, 8.017], [8.65, 3.185, 6.74], [3.189, 4.514, 12.267], [9.887, 5.313, 10.274], [4.683, 7.5, 6.55], [5.706, 1.906, 5.943], [0.191, 9.733, 6.558], [2.17, 0.05, 5.198], [8.631, 1.666, 6.151], [6.129, 7.142, 10.409], [4.525, 7.402, 10.273], [9.533, 9.768, 7.7], [3.878, 7.996, 17.868], [4.379, 6.017, 5.938], [0.468, 4.387, 11.083], [1.183, 1.844, 6.776], [3.026, 0.553, 12.353], [8.664, 5.453, 11.298], [5.674, 3.239, 13.044], [5.341, 3.475, 5.679], [6.0, 10.267, 9.128], [7.475, 5.425, 12.379], [3.704, 10.429, 7.453], [3.813, 7.754, 7.906], [5.079, 2.232, 11.975], [10.338, 6.897, 10.006], [9.352, 4.511, 7.344], [2.787, 3.875, 6.04], [2.596, 6.96, 14.041], [4.206, 8.718, 5.56], [0.368, 8.059, 15.497], [10.334, 9.562, 9.085], [7.752, 6.072, 13.81], [0.987, 7.059, 14.371], [8.112, 0.231, 10.989], [7.197, 1.58, 5.401], [6.993, 8.446, 10.793], [3.182, 4.434, 9.116], [6.207, 6.099, 11.621], [8.646, 0.603, 7.393], [3.569, 4.268, 10.692], [1.56, 3.396, 6.988], [2.054, 3.38, 8.533], [3.19, 7.392, 9.346], [2.689, 6.014, 12.706], [0.37, 8.472, 10.179], [4.278, 0.918, 11.454], [2.006, 8.336, 9.959], [7.62, 7.162, 7.699], [9.89, 1.242, 5.158], [4.726, 0.668, 8.484], [6.683, 10.013, 10.611], [2.168, 3.314, 12.719], [8.622, 8.436, 7.696], [9.483, 0.146, 11.937], [6.938, 6.633, 9.083], [3.967, 1.176, 9.832], [4.476, 4.326, 13.259], [9.582, 4.357, 8.94], [0.354, 4.46, 6.708], [10.374, 9.267, 11.541], [4.675, 0.869, 5.224], [4.265, 4.461, 6.392], [9.114, 0.149, 13.508], [3.661, 10.243, 5.828], [2.534, 5.923, 9.112], [8.454, 5.859, 7.115], [10.435, 1.489, 11.591], [5.608, 1.663, 7.56], [7.064, 3.856, 12.538], [6.298, 7.531, 6.812], [4.603, 4.914, 20.116], [6.575, 1.448, 23.84], [3.018, 1.765, 15.561], [5.137, 1.447, 22.314], [6.359, 1.34, 18.286], [10.392, 4.942, 22.31], [6.249, 10.196, 22.027], [9.02, 4.941, 23.778], [3.723, 6.702, 21.835], [10.387, 1.447, 22.311], [10.073, 3.191, 18.286], [5.135, 8.448, 22.32], [3.721, 10.2, 21.832], [7.722, 10.196, 23.412], [8.982, 3.187, 21.827], [3.563, 6.815, 19.637], [7.725, 6.695, 23.412], [7.726, 3.192, 23.41], [7.331, 1.525, 16.404], [2.422, 8.543, 20.05], [3.764, 8.452, 23.792], [0.492, 5.033, 18.159], [7.453, 4.862, 20.098], [8.975, 6.697, 21.828], [3.545, 10.237, 19.664], [8.771, 10.09, 19.663], [1.323, 8.447, 23.839], [10.064, 4.956, 20.145], [2.472, 6.697, 23.417], [8.726, 3.182, 19.767], [6.258, 3.195, 22.019], [10.164, 1.409, 20.122], [4.799, 2.922, 18.053], [3.587, 2.994, 19.728], [1.009, 3.195, 22.019], [6.581, 4.943, 23.84], [0.843, 1.494, 18.426], [2.139, 3.399, 18.314], [6.776, 6.605, 18.39], [2.474, 3.195, 23.413], [7.474, 10.021, 17.935], [2.1, 10.284, 18.156], [1.002, 6.697, 22.026], [7.58, 8.439, 19.866], [1.0, 10.198, 22.026], [8.496, 6.572, 19.742], [2.47, 10.198, 23.416], [9.016, 8.447, 23.782], [9.233, 8.127, 15.644], [6.089, 8.588, 18.356], [3.765, 1.447, 23.788], [3.73, 3.193, 21.831], [6.032, 4.724, 18.505], [6.25, 6.698, 22.029], [1.329, 4.944, 23.839], [10.386, 8.448, 22.312], [5.141, 4.944, 22.315], [7.64, 1.307, 19.846], [0.956, 4.415, 16.166], [10.115, 8.372, 20.059], [8.972, 10.198, 21.825], [6.268, 4.626, 16.365], [4.913, 1.459, 20.171], [6.576, 8.446, 23.842], [4.948, 8.434, 20.122], [0.983, 7.527, 16.917], [1.323, 1.45, 23.841], [10.124, 10.198, 18.123], [1.031, 8.603, 18.585], [2.336, 1.435, 19.938], [3.769, 4.946, 23.784], [9.015, 1.442, 23.785], [9.148, 10.485, 15.637], [5.988, 2.641, 14.523], [9.319, 6.134, 17.917], [0.503, 3.031, 12.208], [4.216, 5.574, 17.744], [5.901, 7.658, 16.265], [8.681, 3.998, 15.736], [2.613, 0.011, 14.365], [4.327, 6.906, 16.535], [3.368, 6.088, 15.298], [7.106, 3.155, 15.79], [10.15, 3.238, 13.724], [3.256, 8.402, 14.173], [0.75, 9.622, 15.252], [10.31, 3.278, 15.456], [3.317, 3.627, 16.27], [0.011, 1.702, 16.207], [5.459, 10.308, 11.627], [7.851, 6.376, 15.873], [7.328, 3.213, 18.273], [1.757, 6.283, 19.085], [4.961, 10.345, 18.19]]}, "structure_after_r2SCAN": {"cell_angstrom": [10.5, 10.5, 29.0], "elements": "Si O O Si Si Si Si O O Si Si O Si O O O O O O Si O O Si O O O O Si O Si O Si O O O O O O Si O O O Si O Si O Si Si O Si O Si Si O O Si O O O O O O O Si O Si O O O O O O O O O Hf Hf Hf O O O Hf O Hf O Hf O Hf Hf Hf O O O Hf O O Hf Hf O O Hf Hf O O O Hf O O Hf O O Hf O O O O O Hf Hf O O Hf O O Hf O O Hf Hf O O O O O O O O O O O Hf O O O Gd O O Ge O O O Gd Ge O Ge O O O Ge Gd O O Gd O O O", "tags": "0001100000110101011101100110010111110111010011111000110111100100101010101212122222122221221121121121212111221112112121221122122221112112112111221111111111111111111111", "positions_angstrom": [[0.76, 0.581, 5.851], [4.452, 4.374, 8.017], [8.65, 3.185, 6.74], [3.328, 4.287, 12.159], [9.944, 5.302, 10.237], [4.683, 7.5, 6.55], [5.706, 1.906, 5.943], [0.191, 9.733, 6.558], [2.17, 0.05, 5.198], [8.631, 1.666, 6.151], [6.14, 7.123, 10.384], [4.548, 7.441, 10.273], [9.533, 9.768, 7.7], [3.578, 7.638, 17.561], [4.379, 6.017, 5.938], [0.552, 4.365, 11.008], [1.183, 1.844, 6.776], [3.011, 0.169, 12.317], [8.718, 5.436, 11.248], [5.728, 2.996, 12.779], [5.341, 3.475, 5.679], [5.999, 10.25, 9.095], [7.431, 5.181, 12.163], [3.704, 10.429, 7.453], [3.813, 7.754, 7.906], [4.842, 2.072, 11.858], [10.381, 6.873, 9.949], [9.352, 4.511, 7.344], [2.787, 3.875, 6.04], [2.559, 6.494, 13.936], [4.206, 8.718, 5.56], [0.274, 7.715, 15.083], [10.359, 9.551, 9.065], [7.631, 5.562, 13.688], [0.963, 6.8, 13.912], [8.142, 0.198, 10.815], [7.197, 1.58, 5.401], [7.034, 8.406, 10.773], [3.2, 4.418, 9.089], [6.197, 6.02, 11.537], [8.646, 0.603, 7.393], [3.7, 4.135, 10.596], [1.56, 3.396, 6.988], [2.054, 3.38, 8.533], [3.215, 7.388, 9.349], [2.845, 5.815, 12.513], [0.399, 8.443, 10.132], [4.209, 0.675, 11.406], [2.033, 8.33, 9.951], [7.62, 7.162, 7.699], [9.89, 1.242, 5.158], [4.726, 0.668, 8.484], [6.707, 9.966, 10.547], [2.238, 3.135, 12.585], [8.622, 8.436, 7.696], [9.496, 0.102, 11.771], [6.934, 6.611, 9.062], [3.869, 0.993, 9.816], [4.59, 4.107, 13.196], [9.582, 4.357, 8.94], [0.354, 4.46, 6.708], [10.377, 9.202, 11.495], [4.675, 0.869, 5.224], [4.265, 4.461, 6.392], [9.044, 0.125, 13.311], [3.661, 10.243, 5.828], [2.569, 5.909, 9.163], [8.454, 5.859, 7.115], [10.49, 1.396, 11.388], [5.608, 1.663, 7.56], [6.989, 3.617, 12.001], [6.298, 7.531, 6.812], [4.567, 4.377, 19.747], [6.548, 0.873, 23.432], [2.953, 1.346, 15.482], [5.11, 0.872, 21.907], [6.289, 0.831, 17.982], [10.365, 4.367, 21.902], [6.222, 9.621, 21.62], [8.993, 4.366, 23.371], [3.696, 6.127, 21.427], [10.36, 0.872, 21.904], [10.04, 2.623, 17.942], [5.107, 7.873, 21.912], [3.694, 9.625, 21.424], [7.695, 9.62, 23.004], [8.954, 2.612, 21.419], [3.493, 6.304, 19.247], [7.698, 6.12, 23.005], [7.698, 2.617, 23.002], [7.2, 1.032, 16.108], [2.364, 8.037, 19.739], [3.737, 7.877, 23.384], [0.484, 4.472, 17.877], [7.453, 4.362, 19.717], [8.948, 6.122, 21.42], [3.486, 9.666, 19.236], [8.749, 9.557, 19.284], [1.296, 7.872, 23.432], [10.059, 4.388, 19.784], [2.445, 6.122, 23.009], [8.675, 2.646, 19.383], [6.231, 2.62, 21.611], [10.144, 0.824, 19.744], [4.767, 2.461, 17.738], [3.56, 2.455, 19.37], [0.982, 2.62, 21.612], [6.554, 4.368, 23.432], [0.79, 0.912, 18.032], [2.132, 3.075, 18.088], [6.873, 6.102, 17.982], [2.447, 2.62, 23.006], [7.437, 9.513, 17.599], [2.035, 9.729, 17.759], [0.974, 6.122, 21.618], [7.552, 7.916, 19.505], [0.972, 9.623, 21.618], [8.503, 6.076, 19.36], [2.443, 9.623, 23.008], [8.989, 7.872, 23.375], [9.152, 7.726, 15.235], [6.075, 8.072, 18.003], [3.738, 0.872, 23.381], [3.703, 2.618, 21.423], [5.988, 4.281, 18.178], [6.223, 6.123, 21.621], [1.301, 4.369, 23.432], [10.359, 7.872, 21.904], [5.114, 4.369, 21.908], [7.627, 0.786, 19.475], [0.94, 3.963, 15.914], [10.073, 7.827, 19.667], [8.944, 9.622, 21.418], [6.141, 4.112, 16.069], [4.886, 0.889, 19.785], [6.549, 7.871, 23.435], [4.915, 7.842, 19.721], [0.938, 7.152, 16.446], [1.296, 0.875, 23.433], [10.087, 9.682, 17.742], [1.027, 8.021, 18.207], [2.32, 0.891, 19.464], [3.742, 4.371, 23.377], [8.988, 0.867, 23.377], [9.0, 10.079, 15.362], [6.233, 2.23, 14.098], [9.394, 5.686, 17.584], [0.569, 2.924, 12.014], [4.282, 5.343, 17.45], [5.794, 7.305, 16.037], [8.663, 3.533, 15.581], [2.613, -0.391, 14.33], [4.091, 6.743, 16.107], [3.157, 5.501, 15.13], [7.096, 2.702, 15.539], [10.156, 3.167, 13.474], [3.398, 7.791, 14.57], [0.661, 9.27, 14.863], [10.282, 2.859, 15.193], [3.358, 3.295, 16.046], [0.008, 1.241, 15.853], [5.501, 10.213, 11.603], [7.805, 5.95, 15.711], [7.253, 2.713, 17.939], [1.661, 5.893, 18.646], [4.942, 9.812, 17.811]]}, "run_times": ["melt and quench of 2 cells with the learned potential PET-MAD, 64 runs (166 atoms): 2,104 to 4,694 s each on 4 vCPUs (AMD EPYC, Intel Xeon).", "r²SCAN relaxation in VASP, 128 runs (166 atoms): 551 to 18,823 s each on 16 vCPUs (AMD EPYC, Intel Xeon).", "HSE06 single point in VASP, 4 runs (166 atoms): 1,430 to 2,333 s each on 16 vCPUs (AMD EPYC, Intel Xeon)."]}